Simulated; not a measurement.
{"material": "amorphous Y₀.₉Hf₀.₁O₁.₅₅ on SiGe₃", "family": "amorphous insulators on silicon, germanium and other cubic channels", "design": {"channel": "SiGe3", "host": "Y", "guest": "Hf", "share": 0.1, "nitrogen": 0}, "what": "one periodic stack of amorphous Y₀.₉Hf₀.₁O₁.₅₅ and SiGe₃(001), with two interfaces", "formula": "Hf5Y42Ge64O89Si24", "method": "A stack is periodic, with two abrupt interfaces on SiGe₃(001), and has no native oxide, interlayer, hydrogen or fixed charge. The insulator has just enough extra anions to take the electrons of the faces' cut bonds. The channel is an unstrained, ordered cell of eight atoms, and not a random alloy. The insulator was melted and quenched between the faces by the learned potential PET-MAD, with every mass set to 25 u, under restraints that keep the channel whole, its back bonds free of anions, the anions apart and the film unpolarised. Then r²SCAN relaxed it for up to about eight steps at one k-point, with the channel's inner planes held, and lined up the two sides by the potentials at their atoms. The insulator's edges are medians over 6 cells of the glass alone, which PET-MAD quenched and r²SCAN relaxed. They are from PBE0 with 1/ε∞ of exact exchange, in one snapshot of PET-MAD's zero-point and 300 K vibrations. The channel's edges are HSE06's at r²SCAN's lattice, with the valence edge raised as spin–orbit coupling raises r²SCAN's. The code is our DFT code, but for the channel's lattice and spin–orbit shift and the glass's ε∞, which are VASP's.", "check_against_measurements": {"summary": "This method failed its check, against internal photoemission from one group on 12 channels and photoemission from seven groups on silicon. Between channels, a change in the insulator's conduction edge over the channel's valence edge was 0.68 eV off (root mean square), where 0.5 was allowed and predicting no change gives 0.70. A change of insulator was 0.69 eV off for electrons, against 0.64, and 0.87 for holes, against 0.92. Without silica, both were about twice as far off as predicting no change. Against internal photoemission, the conduction edges of insulators other than silica lay 0.5 eV too low on silicon, on average, and 0.5 eV too high on germanium. Barriers for holes were 0.7 eV too high on average, and Al₂O₃'s and HfO₂'s on silicon 0.9 to 2.3 eV too high. Nine of the alloy channels weren't compared, SiGe among them. The channel's gap, which the barrier for electrons subtracts, is unchecked, as are the density, the permittivity and the bonds.", "properties": {}}, "caveats": ["The potential feels no long-range field, and it sets where the ions near the interface end up, and so the interface's dipole. Melting eight pairs again in r²SCAN moved their mean barriers by up to 0.7 eV, and the standard errors leave that out.", "A stack has a gap if r²SCAN gives it over 0.3 eV at its one k-point. The others are averaged in, and the mean is unsound if they are the majority.", "By our own rule, a cell is partly crystallised if its cations' strongest Bragg peak is over half a perfect crystal's. Glassy ones have 0.15 to 0.4 of it, and some lie between.", "The hybrid's gaps of these glasses can miss those of real films by about 2 eV either way. Silica's is 9.9 eV against a measured 8.9 (Afanas'ev and Stesmans, 2000)."], "this_stack": {"electron_barrier_ev": 2.389, "hole_barrier_ev": 2.539, "r2scan_gap_at_one_k_point_ev": 1.179}, "mean_of_all_stacks": {"electron_barrier_ev": 2.135, "hole_barrier_ev": 2.794, "percent_with_a_gap": 80.0}, "partly_crystallised": false, "strongest_bragg_peak_of_the_cations": 0.296, "mean_atom_of_the_channel_faces": {"bonds_to_insulator_anions": 2.0, "bonds_to_insulator_cations": 0.0, "bonds_along_the_face": 0.0, "share_with_under_four_bonds": 0.0}, "largest_force_left_ev_angstrom": 0.056, "quench_ps": 13.8, "structure_from_learned_potential": {"lattice_angstrom": [[11.229, 0.0, 0.0], [0.0, 11.229, 0.0], [0.0, 0.0, 31.87]], "sites_fractional": [["Ge", 0.978, 0.9792, 0.4388], ["Ge", 0.2749, 0.2724, 0.4436], ["Ge", 0.0336, 0.5232, 0.4401], ["Ge", 0.2476, 0.7362, 0.4413], ["Ge", 0.5339, 0.0133, 0.4391], ["Ge", 0.7359, 0.2313, 0.4401], ["Ge", 0.488, 0.4871, 0.4369], ["Ge", 0.7753, 0.7634, 0.4413], ["Ge", 0.3775, 0.1204, 0.3995], ["Ge", 0.3739, 0.623, 0.3934], ["Ge", 0.871, 0.1199, 0.3947], ["Ge", 0.8814, 0.6223, 0.3967], ["Si", 0.1382, 0.3803, 0.3969], ["Si", 0.1311, 0.8778, 0.398], ["Si", 0.6323, 0.3763, 0.3962], ["Si", 0.6402, 0.8765, 0.3948], ["Si", 0.2506, 0.0008, 0.3544], ["Si", 0.2504, 0.4994, 0.351], ["Si", 0.7512, 0.9998, 0.3504], ["Si", 0.7524, 0.5005, 0.3535], ["Ge", 0.0042, 0.2533, 0.3551], ["Ge", 0.0055, 0.7532, 0.3535], ["Ge", 0.501, 0.2514, 0.3541], ["Ge", 0.5055, 0.7543, 0.3534], ["Ge", 0.1264, 0.1236, 0.3083], ["Ge", 0.3736, 0.3764, 0.3083], ["Ge", 0.1264, 0.6236, 0.3083], ["Ge", 0.3736, 0.8764, 0.3083], ["Ge", 0.6264, 0.1236, 0.3083], ["Ge", 0.8736, 0.3764, 0.3083], ["Ge", 0.6264, 0.6236, 0.3083], ["Ge", 0.8736, 0.8764, 0.3083], ["Ge", 0.0014, 0.9986, 0.2633], ["Ge", 0.2486, 0.2514, 0.2633], ["Ge", 0.0014, 0.4986, 0.2633], ["Ge", 0.2486, 0.7514, 0.2633], ["Ge", 0.5014, 0.9986, 0.2633], ["Ge", 0.7486, 0.2514, 0.2633], ["Ge", 0.5014, 0.4986, 0.2633], ["Ge", 0.7486, 0.7514, 0.2633], ["Ge", 0.3736, 0.1236, 0.2192], ["Ge", 0.3736, 0.6236, 0.2192], ["Ge", 0.8736, 0.1236, 0.2192], ["Ge", 0.8736, 0.6236, 0.2192], ["Si", 0.1264, 0.3764, 0.2192], ["Si", 0.1264, 0.8764, 0.2192], ["Si", 0.6264, 0.3764, 0.2192], ["Si", 0.6264, 0.8764, 0.2192], ["Si", 0.2486, 0.9986, 0.1762], ["Si", 0.2486, 0.4986, 0.1762], ["Si", 0.7486, 0.9986, 0.1762], ["Si", 0.7486, 0.4986, 0.1762], ["Ge", 0.0014, 0.2514, 0.1762], ["Ge", 0.0014, 0.7514, 0.1762], ["Ge", 0.5014, 0.2514, 0.1762], ["Ge", 0.5014, 0.7514, 0.1762], ["Ge", 0.1264, 0.1236, 0.1321], ["Ge", 0.3736, 0.3764, 0.1321], ["Ge", 0.1264, 0.6236, 0.1321], ["Ge", 0.3736, 0.8764, 0.1321], ["Ge", 0.6264, 0.1236, 0.1321], ["Ge", 0.8736, 0.3764, 0.1321], ["Ge", 0.6264, 0.6236, 0.1321], ["Ge", 0.8736, 0.8764, 0.1321], ["Ge", 0.0018, 0.9989, 0.0825], ["Ge", 0.2478, 0.252, 0.0851], ["Ge", 0.0008, 0.4983, 0.0861], ["Ge", 0.2454, 0.7552, 0.0848], ["Ge", 0.4999, 0.0032, 0.0883], ["Ge", 0.7534, 0.2487, 0.0881], ["Ge", 0.4994, 0.5029, 0.0848], ["Ge", 0.7473, 0.7528, 0.0861], ["Ge", 0.3783, 0.1258, 0.0425], ["Ge", 0.3688, 0.6284, 0.0397], ["Ge", 0.8694, 0.127, 0.0392], ["Ge", 0.87, 0.6228, 0.0425], ["Si", 0.1268, 0.378, 0.0403], ["Si", 0.1278, 0.8782, 0.0353], ["Si", 0.6386, 0.3793, 0.0458], ["Si", 0.6265, 0.887, 0.0447], ["Si", 0.2778, 0.9898, 0.9965], ["Si", 0.2247, 0.5217, 0.9975], ["Si", 0.7255, 0.0188, 0.998], ["Si", 0.7684, 0.4794, 0.9999], ["Ge", 0.9826, 0.2708, 0.994], ["Ge", 0.0052, 0.7245, 0.9936], ["Ge", 0.5281, 0.2471, 0.0025], ["Ge", 0.486, 0.783, 0.0005], ["O", 0.5577, 0.9096, 0.7361], ["O", 0.3151, 0.9722, 0.7537], ["Y", 0.4059, 0.8217, 0.9003], ["Y", 0.2834, 0.1662, 0.7391], ["O", 0.7243, 0.2008, 0.6014], ["O", 0.2919, 0.077, 0.5833], ["O", 0.629, 0.283, 0.6866], ["O", 0.845, 0.4123, 0.6407], ["Y", 0.6135, 0.687, 0.6154], ["O", 0.0606, 0.5708, 0.8766], ["O", 0.7583, 0.5593, 0.5806], ["Y", 0.887, 0.5054, 0.9123], ["O", 0.5131, 0.3061, 0.9516], ["O", 0.2604, 0.9254, 0.6547], ["O", 0.316, 0.7531, 0.4913], ["O", 0.4808, 0.6264, 0.7606], ["O", 0.3475, 0.1719, 0.8039], ["O", 0.6257, 0.1299, 0.4596], ["O", 0.5519, 0.7653, 0.9507], ["O", 0.3953, 0.3709, 0.4603], ["Y", 0.7294, 0.9186, 0.8248], ["O", 0.2874, 0.4732, 0.9564], ["Y", 0.7777, 0.4798, 0.5156], ["O", 0.9599, 0.3888, 0.7145], ["Y", 0.6742, 0.9864, 0.6066], ["O", 0.3853, 0.8051, 0.822], ["O", 0.6181, 0.0706, 0.7999], ["Y", 0.5947, 0.42, 0.7339], ["O", 0.7693, 0.387, 0.8773], ["O", 0.1309, 0.6394, 0.4615], ["O", 0.0077, 0.2206, 0.9411], ["O", 0.6207, 0.1139, 0.9817], ["Y", 0.1727, 0.0627, 0.5253], ["Y", 0.2596, 0.5451, 0.8938], ["O", 0.9287, 0.6578, 0.8131], ["O", 0.6505, 0.5544, 0.6706], ["O", 0.4843, 0.9901, 0.6311], ["O", 0.7199, 0.3281, 0.7779], ["O", 0.7129, 0.5325, 0.9569], ["O", 0.011, 0.9037, 0.639], ["O", 0.259, 0.3398, 0.8781], ["O", 0.4936, 0.9298, 0.4822], ["O", 0.881, 0.9262, 0.7777], ["O", 0.0938, 0.1624, 0.7643], ["Y", 0.4489, 0.4165, 0.5344], ["Y", 0.8101, 0.2268, 0.664], ["O", 0.1017, 0.4298, 0.6046], ["O", 0.109, 0.635, 0.7581], ["Y", 0.9249, 0.8425, 0.5798], ["O", 0.8829, 0.1396, 0.832], ["O", 0.7364, 0.0249, 0.669], ["Hf", 0.9344, 0.5253, 0.5991], ["O", 0.5935, 0.8247, 0.8675], ["Y", 0.7323, 0.7801, 0.9186], ["Y", 0.1837, 0.1799, 0.9068], ["Y", 0.2394, 0.8068, 0.772], ["O", 0.089, 0.8391, 0.815], ["Y", 0.6309, 0.095, 0.7271], ["Y", 0.4361, 0.0038, 0.8121], ["O", 0.5184, 0.5528, 0.4862], ["Y", 0.3085, 0.5121, 0.614], ["O", 0.3017, 0.7461, 0.711], ["Y", 0.1731, 0.6861, 0.5391], ["O", 0.1485, 0.8841, 0.5547], ["O", 0.0761, 0.0441, 0.8775], ["O", 0.9545, 0.4168, 0.81], ["O", 0.2299, 0.2031, 0.6671], ["Y", 0.9239, 0.2684, 0.7656], ["Y", 0.1019, 0.3629, 0.5381], ["Y", 0.3497, 0.8856, 0.5936], ["Y", 0.6328, 0.7244, 0.7255], ["O", 0.0273, 0.0587, 0.4816], ["O", 0.4067, 0.0168, 0.8825], ["Hf", 0.957, 0.7699, 0.7642], ["O", 0.8284, 0.0001, 0.5607], ["O", 0.828, 0.1365, 0.7293], ["Y", 0.8873, 0.0701, 0.9022], ["Y", 0.0952, 0.3491, 0.6675], ["O", 0.8425, 0.7529, 0.7162], ["Y", 0.8508, 0.5472, 0.6936], ["O", 0.238, 0.0782, 0.96], ["O", 0.9882, 0.4631, 0.4875], ["O", 0.2233, 0.2433, 0.4951], ["O", 0.8638, 0.8868, 0.8764], ["O", 0.5767, 0.503, 0.8281], ["O", 0.2252, 0.7462, 0.9008], ["Y", 0.5313, 0.1382, 0.9125], ["Y", 0.705, 0.2309, 0.836], ["O", 0.7144, 0.6955, 0.4862], ["Y", 0.1406, 0.7622, 0.6669], ["O", 0.803, 0.2847, 0.4856], ["O", 0.4451, 0.6128, 0.8822], ["Y", 0.5215, 0.7517, 0.5053], ["O", 0.674, 0.7417, 0.7967], ["O", 0.9895, 0.6575, 0.5585], ["O", 0.3728, 0.8894, 0.9777], ["O", 0.2576, 0.4948, 0.5441], ["O", 0.2533, 0.5144, 0.8132], ["O", 0.7601, 0.8135, 0.6121], ["Y", 0.4025, 0.1695, 0.6355], ["Hf", 0.071, 0.541, 0.8127], ["Y", 0.0454, 0.7796, 0.8801], ["O", 0.2517, 0.7008, 0.605], ["O", 0.5321, 0.2861, 0.867], ["O", 0.7602, 0.6189, 0.8817], ["O", 0.9893, 0.1532, 0.6621], ["O", 0.5198, 0.8114, 0.568], ["O", 0.056, 0.1715, 0.5635], ["Hf", 0.4179, 0.9084, 0.6934], ["O", 0.6347, 0.3773, 0.5414], ["Y", 0.0325, 0.031, 0.8097], ["O", 0.9097, 0.3842, 0.556], ["Y", 0.1252, 0.0641, 0.6264], ["Y", 0.384, 0.3492, 0.8241], ["Y", 0.9087, 0.9735, 0.6973], ["Y", 0.773, 0.5256, 0.8144], ["Y", 0.642, 0.4014, 0.6106], ["O", 0.5169, 0.7759, 0.6681], ["O", 0.4929, 0.551, 0.5865], ["O", 0.1141, 0.6082, 0.9834], ["O", 0.7353, 0.5513, 0.7485], ["Y", 0.5916, 0.4638, 0.8989], ["O", 0.6986, 0.0906, 0.8867], ["O", 0.8842, 0.8656, 0.461], ["O", 0.2435, 0.4802, 0.6793], ["Y", 0.306, 0.5464, 0.7394], ["O", 0.9884, 0.6217, 0.6502], ["O", 0.4005, 0.3726, 0.7515], ["O", 0.8792, 0.3958, 0.9795], ["Hf", 0.5226, 0.6785, 0.8224], ["O", 0.791, 0.9567, 0.9586], ["O", 0.4336, 0.3346, 0.6017], ["O", 0.4418, 0.1023, 0.7019], ["O", 0.9362, 0.7202, 0.9421], ["Y", 0.851, 0.1863, 0.5475], ["O", 0.071, 0.8607, 0.726]]}, "structure_after_r2scan": {"lattice_angstrom": [[11.229, 0.0, 0.0], [0.0, 11.229, 0.0], [0.0, 0.0, 31.87]], "sites_fractional": [["Ge", 0.9812, 0.973, 0.4369], ["Ge", 0.2692, 0.2749, 0.4447], ["Ge", 0.0244, 0.5236, 0.4404], ["Ge", 0.242, 0.7294, 0.4416], ["Ge", 0.5281, 0.0115, 0.438], ["Ge", 0.7302, 0.2269, 0.4412], ["Ge", 0.4878, 0.4841, 0.4374], ["Ge", 0.7703, 0.7682, 0.4419], ["Ge", 0.3715, 0.1212, 0.4004], ["Ge", 0.3735, 0.6209, 0.3943], ["Ge", 0.8706, 0.1188, 0.396], ["Ge", 0.8745, 0.6235, 0.3973], ["Si", 0.1337, 0.3824, 0.3978], ["Si", 0.1311, 0.872, 0.397], ["Si", 0.6308, 0.3732, 0.3967], ["Si", 0.6379, 0.879, 0.3944], ["Si", 0.2492, 0.9995, 0.3539], ["Si", 0.2496, 0.4983, 0.3511], ["Si", 0.7517, 0.0005, 0.3502], ["Si", 0.7501, 0.4989, 0.3533], ["Ge", 0.0028, 0.2525, 0.355], ["Ge", 0.0031, 0.7497, 0.353], ["Ge", 0.4983, 0.2499, 0.3542], ["Ge", 0.5048, 0.7537, 0.3533], ["Ge", 0.1264, 0.1236, 0.3083], ["Ge", 0.3736, 0.3764, 0.3083], ["Ge", 0.1264, 0.6236, 0.3083], ["Ge", 0.3736, 0.8764, 0.3083], ["Ge", 0.6264, 0.1236, 0.3083], ["Ge", 0.8736, 0.3764, 0.3083], ["Ge", 0.6264, 0.6236, 0.3083], ["Ge", 0.8736, 0.8764, 0.3083], ["Ge", 0.0014, 0.9986, 0.2633], ["Ge", 0.2486, 0.2514, 0.2633], ["Ge", 0.0014, 0.4986, 0.2633], ["Ge", 0.2486, 0.7514, 0.2633], ["Ge", 0.5014, 0.9986, 0.2633], ["Ge", 0.7486, 0.2514, 0.2633], ["Ge", 0.5014, 0.4986, 0.2633], ["Ge", 0.7486, 0.7514, 0.2633], ["Ge", 0.3736, 0.1236, 0.2192], ["Ge", 0.3736, 0.6236, 0.2192], ["Ge", 0.8736, 0.1236, 0.2192], ["Ge", 0.8736, 0.6236, 0.2192], ["Si", 0.1264, 0.3764, 0.2192], ["Si", 0.1264, 0.8764, 0.2192], ["Si", 0.6264, 0.3764, 0.2192], ["Si", 0.6264, 0.8764, 0.2192], ["Si", 0.2486, 0.9986, 0.1762], ["Si", 0.2486, 0.4986, 0.1762], ["Si", 0.7486, 0.9986, 0.1762], ["Si", 0.7486, 0.4986, 0.1762], ["Ge", 0.0014, 0.2514, 0.1762], ["Ge", 0.0014, 0.7514, 0.1762], ["Ge", 0.5014, 0.2514, 0.1762], ["Ge", 0.5014, 0.7514, 0.1762], ["Ge", 0.1264, 0.1236, 0.1321], ["Ge", 0.3736, 0.3764, 0.1321], ["Ge", 0.1264, 0.6236, 0.1321], ["Ge", 0.3736, 0.8764, 0.1321], ["Ge", 0.6264, 0.1236, 0.1321], ["Ge", 0.8736, 0.3764, 0.1321], ["Ge", 0.6264, 0.6236, 0.1321], ["Ge", 0.8736, 0.8764, 0.1321], ["Ge", 0.9996, 0.9993, 0.0834], ["Ge", 0.2451, 0.2529, 0.0857], ["Ge", 0.9996, 0.4968, 0.0859], ["Ge", 0.2442, 0.7551, 0.0855], ["Ge", 0.4979, 0.0039, 0.0891], ["Ge", 0.7527, 0.2487, 0.0884], ["Ge", 0.498, 0.5036, 0.0858], ["Ge", 0.747, 0.751, 0.0868], ["Ge", 0.3732, 0.1252, 0.0435], ["Ge", 0.3641, 0.6249, 0.0405], ["Ge", 0.8632, 0.1219, 0.0393], ["Ge", 0.8662, 0.6192, 0.0423], ["Si", 0.122, 0.3742, 0.0392], ["Si", 0.1233, 0.877, 0.0366], ["Si", 0.635, 0.3784, 0.0465], ["Si", 0.6211, 0.8818, 0.0463], ["Si", 0.272, 0.989, 0.9981], ["Si", 0.2199, 0.5204, 0.9979], ["Si", 0.7142, 0.0135, 0.9997], ["Si", 0.7643, 0.4751, 0.9995], ["Ge", 0.9746, 0.2633, 0.9935], ["Ge", 0.0023, 0.7238, 0.9953], ["Ge", 0.5242, 0.2441, 0.0048], ["Ge", 0.4784, 0.7799, 0.0027], ["O", 0.5322, 0.895, 0.7372], ["O", 0.2862, 0.9641, 0.7565], ["Y", 0.39, 0.8088, 0.9028], ["Y", 0.2524, 0.1592, 0.7429], ["O", 0.6984, 0.2005, 0.6051], ["O", 0.2769, 0.0838, 0.5882], ["O", 0.6003, 0.2742, 0.6915], ["O", 0.825, 0.4061, 0.641], ["Y", 0.5917, 0.688, 0.615], ["O", 0.0314, 0.5748, 0.8777], ["O", 0.7407, 0.5627, 0.5806], ["Y", 0.8631, 0.4826, 0.9079], ["O", 0.5046, 0.3021, 0.954], ["O", 0.2366, 0.9229, 0.6567], ["O", 0.3107, 0.7422, 0.4916], ["O", 0.4467, 0.6052, 0.761], ["O", 0.3059, 0.1575, 0.8103], ["O", 0.6183, 0.1271, 0.4601], ["O", 0.5376, 0.7531, 0.9526], ["O", 0.3903, 0.3724, 0.461], ["Y", 0.6965, 0.8933, 0.8239], ["O", 0.2845, 0.4758, 0.9566], ["Y", 0.7548, 0.4799, 0.5161], ["O", 0.931, 0.3784, 0.7171], ["Y", 0.6491, 0.9881, 0.6078], ["O", 0.3576, 0.7932, 0.8224], ["O", 0.5891, 0.0544, 0.8021], ["Y", 0.5564, 0.4003, 0.7409], ["O", 0.7335, 0.3693, 0.8794], ["O", 0.1198, 0.6405, 0.462], ["O", 0.9933, 0.2048, 0.9415], ["O", 0.6099, 0.1096, 0.9845], ["Y", 0.1675, 0.0686, 0.5278], ["Y", 0.2301, 0.5414, 0.8952], ["O", 0.8893, 0.6407, 0.8073], ["O", 0.6291, 0.5554, 0.6671], ["O", 0.4635, 0.9931, 0.6361], ["O", 0.692, 0.3157, 0.782], ["O", 0.705, 0.5263, 0.9569], ["O", 0.9907, 0.901, 0.6381], ["O", 0.2246, 0.3268, 0.8823], ["O", 0.4855, 0.9233, 0.4798], ["O", 0.8495, 0.9126, 0.7779], ["O", 0.0606, 0.1487, 0.7676], ["Y", 0.4326, 0.4196, 0.5351], ["Y", 0.7833, 0.2245, 0.668], ["O", 0.0823, 0.4281, 0.6054], ["O", 0.0841, 0.6249, 0.7593], ["Y", 0.8976, 0.8436, 0.5805], ["O", 0.8565, 0.1312, 0.8359], ["O", 0.714, 0.0214, 0.6708], ["Hf", 0.9154, 0.5257, 0.6], ["O", 0.5688, 0.8076, 0.869], ["Y", 0.7149, 0.7648, 0.9191], ["Y", 0.1652, 0.154, 0.9044], ["Y", 0.2097, 0.7983, 0.7728], ["O", 0.0563, 0.8225, 0.8158], ["Y", 0.6072, 0.0797, 0.7287], ["Y", 0.4046, 0.9933, 0.8147], ["O", 0.525, 0.5466, 0.4869], ["Y", 0.2871, 0.5092, 0.6148], ["O", 0.2747, 0.739, 0.7124], ["Y", 0.1605, 0.6885, 0.5401], ["O", 0.1559, 0.8862, 0.5546], ["O", 0.0476, 0.0097, 0.8804], ["O", 0.9271, 0.4071, 0.8173], ["O", 0.2039, 0.2013, 0.6704], ["Y", 0.8962, 0.2612, 0.7697], ["Y", 0.0837, 0.364, 0.5381], ["Y", 0.3325, 0.8865, 0.5961], ["Y", 0.5987, 0.7064, 0.7246], ["O", 0.047, 0.0475, 0.4777], ["O", 0.3775, 0.005, 0.885], ["Hf", 0.9281, 0.7583, 0.7622], ["O", 0.8066, 0.0049, 0.5625], ["O", 0.8037, 0.1297, 0.7322], ["Y", 0.8561, 0.0567, 0.9037], ["Y", 0.0672, 0.3477, 0.6681], ["O", 0.8081, 0.7346, 0.7174], ["Y", 0.8201, 0.5372, 0.6943], ["O", 0.2346, 0.0756, 0.9605], ["O", 0.9749, 0.4642, 0.4875], ["O", 0.2178, 0.2485, 0.4966], ["O", 0.8313, 0.8756, 0.8757], ["O", 0.5427, 0.4845, 0.8285], ["O", 0.2083, 0.7406, 0.9037], ["Y", 0.5, 0.1283, 0.9167], ["Y", 0.6719, 0.2132, 0.839], ["O", 0.7059, 0.7051, 0.487], ["Y", 0.1183, 0.7569, 0.6661], ["O", 0.7898, 0.2819, 0.4878], ["O", 0.4184, 0.6003, 0.8832], ["Y", 0.5119, 0.7517, 0.5069], ["O", 0.6381, 0.719, 0.797], ["O", 0.9776, 0.6616, 0.5622], ["O", 0.368, 0.8883, 0.9801], ["O", 0.2398, 0.4939, 0.5453], ["O", 0.2211, 0.5067, 0.8176], ["O", 0.7378, 0.816, 0.6131], ["Y", 0.3832, 0.1737, 0.6409], ["Hf", 0.038, 0.5387, 0.8151], ["Y", 0.032, 0.7924, 0.8849], ["O", 0.2331, 0.6986, 0.6068], ["O", 0.4976, 0.2714, 0.8699], ["O", 0.7406, 0.6049, 0.881], ["O", 0.9628, 0.1478, 0.6629], ["O", 0.5058, 0.8238, 0.5689], ["O", 0.0382, 0.1715, 0.5637], ["Hf", 0.3907, 0.9024, 0.6954], ["O", 0.6185, 0.3725, 0.5439], ["Y", 0.9956, 0.0146, 0.8109], ["O", 0.8914, 0.3875, 0.5565], ["Y", 0.1057, 0.064, 0.6276], ["Y", 0.3465, 0.3365, 0.8283], ["Y", 0.8898, 0.9744, 0.697], ["Y", 0.7387, 0.5125, 0.8138], ["Y", 0.621, 0.402, 0.6121], ["O", 0.4851, 0.77, 0.6671], ["O", 0.4726, 0.5571, 0.583], ["O", 0.1104, 0.6082, 0.9836], ["O", 0.6954, 0.532, 0.7475], ["Y", 0.5621, 0.4488, 0.9016], ["O", 0.6663, 0.0815, 0.8913], ["O", 0.8838, 0.8658, 0.4612], ["O", 0.2183, 0.4741, 0.6799], ["Y", 0.2697, 0.5347, 0.7411], ["O", 0.9665, 0.6117, 0.6536], ["O", 0.3566, 0.3538, 0.7557], ["O", 0.8728, 0.3898, 0.9788], ["Hf", 0.4868, 0.66, 0.8226], ["O", 0.7719, 0.949, 0.9595], ["O", 0.4169, 0.3408, 0.6059], ["O", 0.4147, 0.0964, 0.7074], ["O", 0.9303, 0.7364, 0.9455], ["Y", 0.8269, 0.1928, 0.5518], ["O", 0.0427, 0.8526, 0.7254]]}, "definitions": "The barrier for holes is the channel's valence edge less the insulator's, and that for electrons is the insulator's conduction edge less the channel's. By our own rule, the glass's valence edge passes over one filled level for every 20 anions, which in oxides usually puts it 0.2 to 0.7 eV under the highest, and with nitrogen can put it further. Its conduction edge passes over up to as many empty levels that are spread over fewer than ten atoms.", "run_times": ["r²SCAN and HSE06 on the channel's crystal in our DFT code (8 atoms): 227 s on 16 vCPUs (AMD EPYC).", "melt, quench and vibrations of the glass with PET-MAD, 6 runs (102 atoms): 1,525 to 1,653 s each on 4 vCPUs (AMD EPYC).", "r²SCAN relaxation of the glass in our DFT code, 6 runs (102 atoms): 103 to 610 s each on 16 vCPUs (AMD EPYC, Intel Xeon).", "levels of the glass in our DFT code, once with HSE06 and twice with dielectric-dependent PBE0, 6 runs (102 atoms): 237 to 523 s each on 16 vCPUs (AMD EPYC).", "melt and quench of the insulator on the channel with PET-MAD, 10 runs (224 atoms): 511 to 1,860 s each on 16 vCPUs (AMD EPYC, Intel Xeon).", "r²SCAN relaxation of the stack in our DFT code, 10 runs (224 atoms): 232 to 543 s each on 16 vCPUs (AMD EPYC, Intel Xeon)."]}